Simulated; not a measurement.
{"formula": "UFeAs", "space_group": "C2/m", "property": "relaxed structure and formation energy", "method": {"name": "r²SCAN", "program": "dft", "known_error": "On compounds of Pa to Cm in our tests, with or without rVV10, it missed over 50 measured formation enthalpies by 0.07 to 0.08 eV per atom and 147 volumes by 2.2% on average. Its competing phases and elements may have used any of our builds. Put on one zero, their energies agreed within 0.13 meV per atom in nine of ten, but about one magnetic run in fifty ended in another state."}, "notes": ["The values with spin–orbit coupling rest on a further run, with no atom moved and the spins started along c. All the others leave it out. With Pa to Cm we haven't tested the coupling's effect on the formation energy against measurement, and it can differ much between functionals and between programs.", "The hull is built from a list of measured and predicted phases of these elements, in the same method. Most of those were relaxed by a learned potential and then loosely by DFT, which in a few left the potential's cell as it was.", "In our tests the cohesive energies of 22 transition metals missed by 0.4 eV per atom on average, and a compound carries its elements' errors in proportion.", "In our tests the cohesive energies of Th to Cm missed by up to 1 eV per atom.", "A label such as U1 counts that element's sites, in the structure's order.", "r²SCAN puts the magnetic metals Cr, Fe and Co too low in energy beside many of their compounds, so one that has been made can seem unstable, most of all where that element is among its competing phases. In our tests, the formation energies of CoSb, Co₂P, Zr₂Co, HfCo₂, FeGe, FeSi and Cr₃Si lay about 0.1 to 0.2 eV per atom above measured ones, but those of Pt's alloys with Cr or Fe (CrPt₃, FePt, FePt₃ and Fe₃Pt) lay about as far below.", "A partly filled 5f shell has several states in r²SCAN, and a calculation can end in one that is up to 0.1 eV per atom above the lowest, with another gap and another ranking of the magnetic orders. In our tests, r²SCAN's volumes for metals with moments on uranium ran from 4% too small to 7% too large.", "The moments on uranium are the spins alone, without the orbital moment, which opposes the spin and is usually as large or larger. The real moments on uranium, and their order, may be quite different, and in many such metals they vanish.", "Uranium has no stable isotope, so this crystal is radioactive.", "r²SCAN can give a metal moments that are too large, or that the real one lacks, and can choose the wrong order."], "caution": "Some of these results are doubtful; see the notes after them.", "values": {"formation_energy_eV_per_atom": -0.6, "energy_above_hull_meV_per_atom": 201, "cohesive_energy_eV_per_atom": 4.93, "band_gap_eV": 0.0, "states_at_fermi_level_per_eV_per_atom": 0.07, "unenhanced_sommerfeld_coefficient_mJ_per_K2_per_mol_of_atoms": 0.17, "density_g_per_cm3": 11.13, "volume_Å3_per_atom": 18.34, "magnetic_order": "antiferromagnetic", "kind_of_order_is_decided_in_this_method": true, "net_moment_μB_per_formula_unit": 0.0, "formation_energy_with_spin_orbit_eV_per_atom": -0.585, "band_gap_with_spin_orbit_eV": 0.0, "states_at_fermi_level_with_spin_orbit_per_eV_per_atom": 0.21, "dimensions_of_bonding": 3, "is_polar": false, "nearest_neighbours_Å": {"U–Fe": 2.06, "Fe–As": 2.42, "U–As": 2.86}, "neighbours": {"U1": "6 Fe (2 at 2.06 and 4 at 3.27 Å, the nearest two 180° apart) and 4 As at 3.06 Å [2 more As at 3.43 Å]", "U2": "6 As (2 at 2.86 and 4 at 3.02 Å) and 2 Fe at 3.01 Å [UAs₆ octahedron, angles 83 to 97°]", "Fe": "4 U (1 at 2.06, 1 at 3.01 and 2 at 3.27 Å) and 3 As at 2.42 Å", "As": "3 Fe at 2.42 Å and 5 U (1 at 2.86, 2 at 3.02 and 2 at 3.06 Å)"}, "shortest_distances_of_other_pairs_Å": {"Fe–Fe": 3.81, "U–U": 3.91}, "lowest_mixture_of_other_formulas": [{"formula": "UAs", "space_group": "R-3m", "share_of_atoms": 0.667, "formation_energy_eV_per_atom": -1.202, "structure_is_from": "the Materials Project"}, {"formula": "Fe", "share_of_atoms": 0.333}], "energy_above_that_mixture_meV_per_atom": 201}, "structure": {"cell": {"a": 6.462, "b": 4.392, "c": 7.826, "beta": 97.65}, "sites": [["U", "2a", 0, 0, 0], ["U", "2c", 0, 0, 0.5], ["Fe", "4i", 0.2437, 0, 0.1983], ["As", "4i", 0.3802, 0, 0.7334]], "relaxed_in": "r²SCAN", "before_relaxation": {"source": "a calculated one from the Alexandria database", "space_group": "C2/m", "cell": {"a": 6.449, "b": 4.382, "c": 7.598, "beta": 94.39}, "sites": [["U", "2a", 0, 0, 0], ["U", "2c", 0, 0, 0.5], ["Fe", "4i", 0.2585, 0, 0.209], ["As", "4i", 0.3708, 0, 0.7332]]}}, "notes_on_the_results": {"notes": ["DFT reaches this structure both by itself and after a learned potential has taken the relaxation's first steps. No distortion of lower symmetry was looked for, except any that an order of spins or orbitals brings, so the crystal may be unstable against one.", "The states at the Fermi level are averaged over about 0.1 eV. Its bands overlap so little that this average may be what gives it most of them, so they and the Sommerfeld coefficient are only rough.", "Through its 4 As, U1 shares edges with 4 U and 2 Fe, and corners with 8 U (U–As–U 124 to 151°) and 8 Fe. Through its 6 As, U2 shares edges with 8 U and 6 Fe, and corners with 8 U (U–As–U 124 to 151°) and 6 Fe. Through its 3 As, Fe shares edges with 4 U, and corners with 7 U and 6 Fe (Fe–As–Fe 108 to 130°).", "The formation energy is relative to α-U, ferromagnetic bcc Fe and black As (not its usual form).", "Another structure of this formula, one built by analogy with a form of UNiAs, in space group P6_3/mmc, lies 7 meV per atom above the crystal.", "In its magnetic order, a distortion strains the crystal by up to 0.3% and shifts atoms by up to 0.01 Å, which is averaged out in the structure that is given.", "It has no gap, as the valence and conduction bands overlap, by at least 0.04 eV. DFT can miss strong correlation in the 5f bands of uranium, so the real states at the Fermi level may be quite different.", "With spin–orbit coupling it has no gap, as the valence and conduction bands overlap by at least 0.11 eV. Without it there is none, as they overlap by at least 0.04 eV. The two overlaps come from different k-points, so a change in them needn't all be the coupling's.", "Its bands, in r²SCAN, touch or overlap only slightly, and that functional can close a real gap."]}, "run_times": {"relaxation_and_ground_state": ["The learned potential PET-OMat, first guess at the structure, which DFT may not use (6 atoms): 6 s on 4 vCPUs (AMD EPYC).", "r²SCAN single point, 8 runs (6 atoms, spin-polarised): from 55 s (96 k-points) to 2.7 min (384 k-points, light settings) on 4 vCPUs, summing to 13 min.", "r²SCAN single point, 16 runs (spin-polarised): from 22 s (12 atoms, 200 k-points, light settings) to 4.5 min (12 atoms, 480 k-points) on 16 vCPUs, summing to 23 min.", "r²SCAN relaxation, 5 runs (spin-polarised): from 79 s (6 atoms, 400 k-points, 2 steps) to 14 min (12 atoms, 192 k-points, 8 steps) on 16 vCPUs (Intel Xeon), summing to 28 min.", "r²SCAN single point, 3 runs (6 atoms, 400 k-points, light settings): from 18 s to 58 s (spin-polarised) on 4 vCPUs, summing to 1.8 min.", "r²SCAN single point (12 atoms, 192 k-points, spin-polarised, light settings): 58 s on 16 vCPUs (Intel Xeon).", "r²SCAN single point with band energies, 2 runs (12 atoms, 480 k-points, spin-polarised): 4.5 min (bands at 37 k-points) and 5.5 min (bands at 525 k-points) on 16 vCPUs (Intel Xeon).", "r²SCAN single point with density of states (12 atoms, 96 k-points, 768-point k-mesh for the density of states, spin-polarised): 73 s on 16 vCPUs (Intel Xeon).", "r²SCAN+SOC single point with density of states (12 atoms, 96 k-points, 768-point k-mesh for the density of states): 34 min on 16 vCPUs (Intel Xeon).", "r²SCAN+SOC single point with band energies (12 atoms, 96 k-points, bands at 14 k-points): 8.4 min on 16 vCPUs (Intel Xeon).", "Together these used 29 vCPU-hours."]}}